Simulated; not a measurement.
{"formula": "Sr2GaSbO6", "space_group": "I4/m", "property": "Bader charges", "method": {"name": "r²SCAN, with Bader's analysis of the density", "program": "our DFT code", "known_error": "In our tests on over 100 crystals, our DFT code's and VASP's mean charges of an element differed by 0.01 e in the median, and by about 0.3 e at most, in perchlorates, where our DFT code's match a calculation with all the electrons."}, "notes": ["A Bader charge is not an oxidation state: in a salt it's usually smaller, and in an alloy it also counts how the atoms share the space.", "Our own script averages the atoms' charges, and gives any maximum of the density on a bond between two like atoms of a non-metal or metalloid to those atoms.", "The values leave out spin–orbit coupling.", "The remaining notes are on the crystal's structure and ground state.", "The gap in r²SCAN is typically 20 to 30% too narrow, by our tests."], "values": {"mean_charges_e": {"Sr": 1.63, "Ga": 2.06, "Sb": 3.08, "O": -1.4}, "mean_basin_volumes_Å3": {"Sr": 15.5, "Ga": 6.8, "Sb": 8.5, "O": 12.6}}, "structure": {"cell": {"a": 5.535, "c": 7.961}, "sites": [["Sr", "4d", 0, 0.5, 0.25], ["Ga", "2a", 0, 0, 0], ["Sb", "2b", 0, 0, 0.5], ["O", "4e", 0, 0, 0.2513], ["O", "8h", 0.2152, 0.2846, 0]], "relaxed_in": "r²SCAN", "starting_structure": "a calculated one from the Materials Project"}, "ground_state": {"method": "r²SCAN", "program": "our DFT code", "energy_above_hull_meV_per_atom": 0, "magnetic_order": "none"}, "run_times": {"this_property": ["Our DFT code, r²SCAN single point with Bader charges (10 atoms, 300 k-points): 9 s on 4 vCPUs (AMD EPYC)."]}}